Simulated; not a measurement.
{"formula": "Ca2Rh4AuSb3", "space_group": "P-4m2", "property": "electric field gradients and quadrupole couplings", "method": {"name": "r²SCAN", "program": "dft", "known_error": "These runs use's own PAW data, which differ from the ground state's."}, "notes": ["The gradients are for atoms at rest. Vzz is the tensor's principal value of largest size. A coupling is the size of eQVzz/h, for the isotope's tabulated quadrupole moment Q (Stone, IAEA, INDC(NDS)-0833, 2021). A site's number counts its element's sites in the structure's order.", "Spin–orbit coupling is left out, which can move the gradients at and beside Au and Sb. In our tests it moved some heavy elements' by next to nothing, and Bi's in Bi₂Se₃ by over half."], "values": {"sites": {"Ca": {"Vzz_1e21_V_per_m2": 1.21, "asymmetry": 0.32, "isotope": "43Ca", "quadrupole_coupling_size_MHz": 1.19, "highest_NQR_line_MHz": 0.253}, "Rh1": {"Vzz_1e21_V_per_m2": -0.32, "asymmetry": 0.0}, "Rh2": {"Vzz_1e21_V_per_m2": 0.66, "asymmetry": 0.0}, "Rh3": {"Vzz_1e21_V_per_m2": -0.8, "asymmetry": 0.57}, "Au": {"Vzz_1e21_V_per_m2": -0.66, "asymmetry": 0.0, "Vzz_axis": "along c", "isotope": "197Au", "quadrupole_coupling_size_MHz": 8.78, "highest_NQR_line_MHz": 4.39}, "Sb1": {"Vzz_1e21_V_per_m2": -12.7, "asymmetry": 0.0, "isotope": "121Sb", "quadrupole_coupling_size_MHz": 167, "highest_NQR_line_MHz": 50.1}, "Sb2": {"Vzz_1e21_V_per_m2": -12.5, "asymmetry": 0.19, "isotope": "121Sb", "quadrupole_coupling_size_MHz": 164, "highest_NQR_line_MHz": 48.9}}}, "structure": {"cell": {"a": 4.327, "c": 11.038}, "sites": [["Ca", "2g", 0, 0.5, 0.2621], ["Rh", "1a", 0, 0, 0], ["Rh", "1b", 0.5, 0.5, 0], ["Rh", "2g", 0, 0.5, 0.6399], ["Au", "1c", 0.5, 0.5, 0.5], ["Sb", "1d", 0, 0, 0.5], ["Sb", "2g", 0, 0.5, 0.8674]], "relaxed_in": "r²SCAN", "starting_structure": "a calculated one from the Alexandria database"}, "ground_state": {"method": "r²SCAN", "program": "dft", "energy_above_hull_meV_per_atom": 76, "magnetic_order": "none"}, "notes_on_the_results": {"notes": ["By Löwdin's projections in the DFT code, Au's d orbitals hold 9.67 electrons, and dxy + dx²−y² − (dxz + dyz)/2 − dz² is −0.02, with z along the axis of Vzz. These counts move charge from anions to cations, so they compare only between sites with like neighbours, and to about 0.03 electron. A positive imbalance makes Vzz more positive, but uneven p orbitals, which aren't counted, often outweigh it.", "The gradient at Au is less sure than the known error says. Those of linear gold(I) were 11 to 38% too small, and those of square-planar gold(III) up to 1.9 mm/s off, most of all where the measured one is near zero.", "At Ca, Rh1, Rh2, Rh3, Sb1 and Sb2, a coarser mesh of k-points may change the gradient by up to a quarter, or by 0.04 × 10²¹ V/m² where it is small."]}, "run_times": {"this_property": ["r²SCAN single point with electric field gradients (10 atoms, 1,960 k-points): 97 s on 4 vCPUs (Intel Xeon).", "r²SCAN single point with electric field gradients on a coarser k-mesh as a check (10 atoms, 968 k-points): 69 s on 4 vCPUs (Intel Xeon).", "r²SCAN single point (10 atoms, 432 k-points): 57 s on 4 vCPUs (AMD EPYC).", "Together these used 15 vCPU-minutes."]}}